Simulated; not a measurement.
{"formula": "YAu2Ga2", "space_group": "P4/nmm", "property": "plasma frequency and Fermi velocity", "method": {"name": "r²SCAN", "program": "The DFT code and BoltzTraP2 26.3.1", "known_error": "In our tests on 28 metals, its plasma frequencies missed the measured ones by 13% in the median and were mostly too high, most of all in the magnets Fe and FeSn, at 1.7 and 2.6 times the measured."}, "notes": ["BoltzTraP2 interpolated the bands from 1672 irreducible k-points. The sums over the Fermi surface are at 300 K, without spin–orbit coupling. The plasma frequency is Drude's, unscreened. All electrons are taken to have one mean free path λ, which isn't calculated. Correlations that make electrons heavier are left out."], "structure": {"origin_choice": 2, "cell": {"a": 4.285, "c": 10.658}, "sites": [["Y", "2c", 0.25, 0.25, 0.2468], ["Au", "2a", 0.75, 0.25, 0], ["Au", "2c", 0.25, 0.25, 0.6349], ["Ga", "2b", 0.75, 0.25, 0.5], ["Ga", "2c", 0.25, 0.25, 0.8654]], "relaxed_in": "r²SCAN", "starting_structure": "a calculated one from the Open Quantum Materials Database"}, "values": {"plasma_frequency_eV": 5.69, "rms_fermi_velocity_1e5_m_per_s": 7.66, "resistivity_times_mean_free_path_1e-16_ohm_m2": 12.2, "lowest_plasma_frequency_eV": 5.28, "highest_plasma_frequency_eV": 5.88, "resistivity_times_mean_free_path_along_best_axis_1e-16_ohm_m2": 11.2, "resistivity_times_mean_free_path_along_worst_axis_1e-16_ohm_m2": 14.8}, "ground_state": {"method": "r²SCAN", "program": "dft", "energy_above_hull_meV_per_atom": 0, "magnetic_order": "none"}, "notes_on_the_results": {"notes": ["The plasma frequency is 5.88 eV in the ab plane and 5.28 along c, with a root mean square of 5.69. On their own k-mesh, these sums have 0.41 states per eV and atom at the Fermi level.", "The resistivity times λ is 11.2 × 10⁻¹⁶ Ω m² in the ab plane and 14.8 along c, with a harmonic mean of 12.2."]}, "run_times": {"this_property": ["r²SCAN single point with band energies (10 atoms, 256 k-points, bands at 50 k-points): 22 s on 4 vCPUs (AMD EPYC).", "r²SCAN single point with band energies, 9 runs (10 atoms, 256 k-points): from 11 s (bands at 115 k-points) to 27 s (bands at 320 k-points) on 16 vCPUs (AMD EPYC), summing to 2.9 min.", "BoltzTraP2, band interpolation and Boltzmann transport, 5 runs (10 atoms, 6 bands): from 8 s (252 irreducible k-points) to 26 s (1,672 irreducible k-points) on 4 vCPUs (AMD EPYC), summing to 67 s.", "Together these used 52 vCPU-minutes."]}}